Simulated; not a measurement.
{"formula": "Zn3BeS4", "space_group": "I-42m", "property": "vacancy", "of": {"defect": "Be vacancy", "charge": 0}, "method": {"name": "r²SCAN supercell, relaxed in a fixed cell", "program": "dft", "known_error": "In 25 pure metals the vacancy's energy was 0.3 eV from the measured one on average and up to 1.1 eV off, and five vacancies other than O's in compounds with a gap were 0.2 to 1.1 eV too low; no alloy or metallic compound was checked, and of magnetic compounds only two oxides, whose O vacancies were 0.3 and 0.9 eV too high."}, "notes": ["It is in a supercell of 64 atoms that repeats every 10.5 Å.", "In the compound the chemical potential of Be is at most its element's, and wherever it is lower, the vacancy costs less by as much.", "Only the neutral defect was calculated, though in a crystal with a gap a charged one may cost less.", "The remaining notes are on the crystal's structure and ground state.", "The gap in r²SCAN is typically 20 to 30% too narrow, by our tests."], "values": {"formation_energy_with_its_atom_put_in_its_element_eV": 5.11, "the_same_with_no_atom_moved_eV": 5.25, "element_as": "hcp Be (space group P6_3/mmc)", "change_of_net_moment_muB": 0.0}, "structure": {"cell": {"a": 5.262, "c": 10.485}, "sites": [["Zn", "2a", 0, 0, 0], ["Zn", "4d", 0, 0.5, 0.25], ["Be", "2b", 0, 0, 0.5], ["S", "8i", 0.2329, 0.2329, 0.382]], "relaxed_in": "r²SCAN", "starting_structure": "a calculated one from the Alexandria database"}, "ground_state": {"method": "r²SCAN", "program": "dft", "energy_above_hull_meV_per_atom": 12, "magnetic_order": "none"}, "notes_on_the_results": {"notes": ["Relaxing moves the nearest atoms: 4 S by 0.04 Å outwards.", "The crystal's gap in r²SCAN is 3.37 eV, and the vacancy leaves 2.0 empty states about 0.1 eV above the valence band.", "A learned potential (PET-OMat) gave DFT its first guess, and found no other low minimum by pushing the atoms around this vacancy. Two further starting structures for DFT had a new bond between two of the vacancy's anions. Those gave no clearly lower form. Also relaxed: the same site from a starting structure with bonded anions, 0.01 eV higher (its largest move is S's 0.70 Å and its shortest new contact is S–S at 2.12 Å); the same site from a starting structure with bonded anions, 0.32 eV higher (its largest move is S's 0.69 Å and its shortest new contact is S–S at 2.14 Å). A hybrid might put the form with bonded anions lowest, since a functional without exact exchange favours holes that are spread out. HSE with 34.5% exact exchange and spin–orbit coupling puts the Te–Te pair of CdTe's Cd vacancy 0.52 eV under the tetrahedral form (Kavanagh et al., arXiv:2103.00984)."]}, "run_times": {"this_property": ["The learned potential PET-OMat, relaxations of a supercell with a vacancy (63 atoms, 1 defect position): 21 s on 16 vCPUs (Intel Xeon).", "r²SCAN relaxation in a fixed cell, 4 runs (9 k-points): from 14 s (64 atoms, 4 steps) to 25 s (63 atoms, 6 steps) on 16 vCPUs (AMD EPYC), summing to 80 s.", "r²SCAN single point, 8 runs (63 atoms): from 13 s (16 k-points) to 36 s (9 k-points, spin-polarised) on 16 vCPUs (AMD EPYC), summing to 3.3 min.", "r²SCAN single point, 3 runs: from 5 s (8 atoms, 72 k-points) to 29 s (63 atoms, 9 k-points) on 4 vCPUs (AMD EPYC), summing to 42 s.", "Together these used 83 vCPU-minutes.", "Its runs, timed or not, include those on the perfect crystal, but not any shared ones behind its element's energy."]}}